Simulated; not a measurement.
{"formula": "BaTiO3", "space_group": "Amm2", "property": "band gap under pressure", "method": {"name": "r²SCAN, from cells of slightly less and more volume with the shape and atoms relaxed, at 0 K", "program": "dft", "known_error": "In our tests of r²SCAN on nine mostly stiff crystals without moments, the gap's dE/d ln V was on average 1.0 eV from the measured one and its dE/dP 7 meV per GPa, though a soft crystal's error per GPa can be many times that."}, "notes": ["The remaining notes are on the crystal's structure and ground state.", "The gap in r²SCAN is typically 20 to 30% too narrow, by our tests."], "caution": "Some of these results are doubtful; see the notes after them.", "structure": {"cell": {"a": 3.963, "b": 5.716, "c": 5.749}, "sites": [["Ba", "2a", 0, 0, 0], ["Ti", "2b", 0.5, 0, 0.4844], ["O", "2a", 0, 0, 0.5181], ["O", "4e", 0.5, 0.243, 0.2713]], "relaxed_in": "r²SCAN", "starting_structure": "a measured one from the Crystallography Open Database"}, "values": {"gap_slope_with_pressure_meV_per_GPa": -41.4, "gap_slope_with_log_volume_eV": 4.61, "least_direct_gap_slope_with_log_volume_eV": 8.9, "hydrostatic_bulk_modulus_GPa": 111}, "measured": ["The measured bulk modulus is 116 GPa, with its pressure derivative fixed at 4, at 225 K, by neutron diffraction under pressure, on a powder (Bull et al., 2021).", "Crystals usually soften as they warm, so a modulus that is measured at room temperature tends to lie below the true one at 0 K.", "Measured: bulk modulus 116 GPa (orthorhombic perovskite, 225 K, high-pressure neutron powder diffraction)."], "ground_state": {"method": "r²SCAN", "program": "dft", "energy_above_hull_meV_per_atom": 0, "band_gap_eV": 2.66, "magnetic_order": "none"}, "notes_on_the_results": {"notes": ["With 2% less and more volume (steps of 0.02 in ln V), and the shape and atoms relaxed, the pressure changes by +2.41 and −2.05 GPa, which is a bulk modulus of 111 GPa. Each 1% of volume changes a by 0.07%, b by 0.42% and c by 0.51%.", "The r²SCAN gap changes by −92 meV when squeezed and by +92 meV when stretched, so dE/d ln V is 4.61 eV and dE/dP is −41.4 meV per GPa.", "The least direct gap changes by −184 meV when squeezed and by +172 meV when stretched, so its dE/d ln V is 8.90 eV and its dE/dP is −80.0 meV per GPa.", "Its elastic constants didn't settle whether the structure is mechanically stable, and these results are for it with its symmetry kept."]}, "run_times": {"this_property": ["r²SCAN relaxation in a fixed cell, 8 runs (5 atoms, 600 k-points): from 8 s (1 step) to 48 s (5 steps) on 4 vCPUs, summing to 3.8 min.", "r²SCAN single point with band energies, 3 runs (5 atoms, 128 k-points, bands at 76 k-points): 6 s each on 4 vCPUs (Intel Xeon), summing to 18 s.", "Together these used 16 vCPU-minutes."]}}